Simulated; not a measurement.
{"formula": "YbSe4Br6", "space_group": "P-1", "property": "electric field gradients and quadrupole couplings", "method": {"name": "r²SCAN+rVV10", "program": "dft", "known_error": "In our tests on 74 crystals, none a known magnet or with a U, 83 quadrupole couplings lay typically 10% from the measured ones, but small ones can be far off, and in four salts with nearly degenerate d orbitals Fe's Mössbauer splittings were mostly 1.6 to 3 times too large."}, "notes": ["The gradients are for atoms at rest. Vzz is the tensor's principal value of largest size. A coupling is the size of eQVzz/h, for the isotope's tabulated quadrupole moment Q (Stone, IAEA, INDC(NDS)-0833, 2021). A site's number counts its element's sites in the structure's order.", "Spin–orbit coupling is left out, which can move the gradients at and beside Yb. In our tests it moved some heavy elements' by next to nothing, and Bi's in Bi₂Se₃ by over half.", "The gradients are those of the magnetic state, whose order, uneven filling of the orbitals or slight distortion can give a site a gradient or an asymmetry that the structure's symmetry forbids. Where it makes a site's atoms differ, the largest is given. An NQR line leaves out the hyperfine field of that order, which would split it.", "The remaining notes are on the crystal's structure and ground state.", "r²SCAN binds trivalent Yb too weakly, by about 0.6 eV for each Yb atom beyond its usual error, and divalent YbCl₂ by 0.4, in our tests against measurement. It also puts Yb's filled 4f levels too high, which narrows the gap of a compound of divalent Yb or closes it.", "r²SCAN+rVV10 can give a metal moments that are too large, or that the real one lacks, and can choose the wrong order."], "caution": "Some of these results are doubtful; see the notes after them.", "structure": {"cell": {"a": 6.921, "b": 7.005, "c": 8.433, "alpha": 82.32, "beta": 53.41, "gamma": 88.8}, "sites": [["Yb", "1a", 0, 0, 0], ["Se", "2i", 0.0708, 0.5353, 0.6536], ["Se", "2i", 0.2468, 0.6337, 0.308], ["Br", "2i", 0.158, 0.1246, 0.2087], ["Br", "2i", 0.2647, 0.681, 0.9252], ["Br", "2i", 0.3827, 0.2151, 0.6337]], "relaxed_in": "r²SCAN+rVV10", "starting_structure": "a calculated one from the Alexandria database"}, "values": {"sites": {"Yb": {"Vzz_1e21_V_per_m2": null}, "Se1": {"Vzz_1e21_V_per_m2": -10.3, "asymmetry": 0.59}, "Se2": {"Vzz_1e21_V_per_m2": -51.3, "asymmetry": 0.44}, "Br1": {"Vzz_1e21_V_per_m2": 34.9, "asymmetry": 0.32, "Vzz_axis": "towards a neighbouring Se", "isotope": "79Br", "quadrupole_coupling_size_MHz": 260, "highest_NQR_line_MHz": 132}, "Br2": {"Vzz_1e21_V_per_m2": 11.4, "asymmetry": 0.96, "Vzz_axis": "at 77° to its shortest bond (to Yb)", "isotope": "79Br", "quadrupole_coupling_size_MHz": 85.3, "highest_NQR_line_MHz": 48.7}, "Br3": {"Vzz_1e21_V_per_m2": -14.6, "asymmetry": 0.97, "isotope": "79Br", "quadrupole_coupling_size_MHz": 109, "highest_NQR_line_MHz": 62.5}}}, "ground_state": {"method": "r²SCAN+rVV10", "program": "dft", "energy_above_hull_meV_per_atom": 47, "magnetic_order": "ferrimagnetic", "kind_of_order_is_decided_in_this_method": false}, "notes_on_the_results": {"notes": ["In 10²¹ V/m², Vzz comes out as +3.77 (asymmetry 0.74) at Yb. That isn't given as a value, since the f shell may be partly filled, and this calculation can't be relied on for which of its orbitals are filled.", "By Löwdin's projections, Br1's p orbital along the axis of Vzz holds 1.55 electrons, and the two across it 1.87 each on average; Br2's p orbital along the axis of Vzz holds 1.72 electrons, and the two across it 1.83 each on average; Br3's p orbital along the axis of Vzz holds 1.85 electrons, and the two across it 1.74 each on average. These counts move charge from anions to cations, so they compare only between sites with like neighbours, and to about 0.03 electron. In our tests such counts followed large changes of a gradient, but not always those of about 10%.", "At Se1 and Se2, a coarser mesh of k-points may change the gradient by up to a quarter, or by 0.04 × 10²¹ V/m² where it is small.", "Where the asymmetry is near 1, Vzz's sign and axis say little.", "The remaining notes are on the crystal's structure and ground state.", "The crystal's relaxation moved far from the starting structure.", "The magnetic order is undecided, since the lowest states are too close to rank with confidence.", "The ground state's Fermi level lies about 0.2 eV above a gap of about 0.4 eV, with 1 electron between them for every 11 atoms.", "With an open 4f shell on Yb, the crystal may really have a gap: in our tests r²SCAN left none in NaYbS₂, to which HSE06 gave 2.2 eV."]}, "run_times": {"this_property": ["r²SCAN+rVV10 single point with electric field gradients, with its SCF unconverged, 2 runs (11 atoms, 630 k-points, spin-polarised): 18 to 31 min each on 16 vCPUs (Intel Xeon).", "r²SCAN+rVV10 single point with electric field gradients (11 atoms, 630 k-points, spin-polarised): 53 min on 32 vCPUs (Intel Xeon).", "r²SCAN+rVV10 single point with electric field gradients (11 atoms, 300 k-points, spin-polarised): 35 min on 16 vCPUs (Intel Xeon).", "r²SCAN+rVV10 single point, with its SCF unconverged (11 atoms, 336 k-points, spin-polarised): 17 min on 16 vCPUs (Intel Xeon).", "r²SCAN+rVV10 single point (11 atoms, 336 k-points, spin-polarised): 22 min on 32 vCPUs (Intel Xeon).", "Together these used 67 vCPU-hours."]}}